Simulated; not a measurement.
{"film": "amorphous InGaZnO₄ (cooled at 270 K/ps)", "defect": "one N in place of an O", "series": "N atoms in place of O in amorphous InGaZnO₄ (cooled at 270 K/ps), from site to site", "method": "Plane-wave PAW DFT in our DFT code, at the one k-point (¼, ¼, ¼) and at the film's own fixed lattice. r²SCAN found the structures, with the middle of a smooth cutoff at 330 eV in the searches and then at 540 eV. HSE06, DD-PBE0 and HISS are single points at those structures, at 510 eV. DD-PBE0 has 1/ε∞ = 0.279 of exact exchange, by the film's calculated ε∞, and HISS is a double range-separated hybrid. An even number of electrons was relaxed without spin, and then tested for a lower magnetic state in r²SCAN, but not in the hybrids. \"HSE06, relaxed\" is no single point, but has each structure converged again in HSE06. At each charge DFT relaxed starting structures about the site. Where a first round of those gave a form of the wanted sort, with an even number of electrons, a learned potential proposed more. The lowest form of that sort was taken, which needn't be the lowest in the cell. Where hops were searched, it then settled, step by step, into any lower minimum that it reaches with its charge kept, either over less than 0.2 eV or, if that minimum is no hop away, by a way no higher than its lowest hop. The film wasn't annealed about it. At −1 it's the ion N³⁻ at the chosen O's site, or within 2.5 Å of it. At 0 that N has one hole, and at +1 it's bonded to a neighbouring O, wherever the two then lie. A lone N with two holes, or one that is bonded to several O, wasn't searched. A single hole counts as trapped if two atoms have at least 0.45 of its spin in r²SCAN, by Hirshfeld's moments. r²SCAN tends to spread a hole, and to distort the film too little about it. It may find none where a hybrid would, and the hybrids' single points may bind one too weakly. That, or a missed form, would make the correlation energy U too low. A formation energy has the Fermi level at the same method's conduction edge, counts N from ½N₂ and O from ½O₂ at rest, and has Kumagai and Oba's correction for a charge's images. A level (q/q′) is the Fermi level at which those charges' lowest forms tie. Unless they say otherwise, levels are counted from the same method's conduction edge in the perfect cell, with its atoms at rest, so a positive one is in the band. The valence edge is that cell's highest filled level, and a level under it means that the holes would rather be in the band. Two charges' forms may lie at different places, and what is calculated from both then includes the energy of that move. The edges are from a 2×2×2 mesh through Γ. Electrons that spread over more than a quarter of the atoms are the band's, and give no value. Atoms' charges and spins, lengths and harmonic wavenumbers are r²SCAN's, the last with all but the defect's own atoms held. A free energy adds the ideal gases, those atoms' modes and an O₂'s spin states, less the chosen O's three modes for each O of the film that those atoms include or replace, and no other change in the film's vibrations or edges. To see whether the glass itself had relaxed, each of r²SCAN's forms was undone and relaxed, which can miss a gain. A form one hop away wasn't, and may include one. It's the end of a hop that was recorded, and others may end lower. In, Ga and Zn count as bonded to O, F or N within 2.65, 2.35 and 2.5 Å, and to Cl within 0.35 more. Two anions are bonded within 2.1 Å, or 2.3 with Cl. A metal's count of O leaves out an added O₂. Its bond to O is broken or made if it passes that length by 0.15 Å on both sides. Coordinates are in Å from the middle of the defect's anions, or from the O that has most of a lone hole, as are a form's distances to the chosen site and to other forms. The film's change leaves out any atom that is added or taken out, with its bonds.", "film's_making": "The film is modelled by 8 cubic, periodic and stoichiometric cells of 168 atoms, with no surface and no hydrogen of their own. A learned potential cooled each from a melt, at 270 K/ps from 1,900 to 700 K, at no pressure. r²SCAN relaxed the cells to zero pressure, though a cube keeps a shear stress of about 1 GPa, and aged them: it put a vacancy (neutral, and +2) or a proton at each O, or a hydride beside each metal atom, relaxed, undid that and relaxed again, and kept any form that was over 0.04 eV lower with no O–O or metal–metal bond. A wider search can still find lower ones. A sputtered or ALD film isn't made so, and its structure may differ.", "known_errors": "At 30 sites of ten such defects in three compositions, r²SCAN's search was repeated with up to twice the starts and other random shakes. Of their 55 forms, 51 kept their energy within 0.05 eV. The other four differed by 0.3 to 0.5 eV (20 to 35% of r²SCAN's mean gap), two each way, so a search can miss a lower form. In cells four times as large, relaxed again in r²SCAN at the lower cutoff and with no new search, 55 formation energies moved by 0.13 eV, and 39 levels by 0.12 (root mean squares; both about 9% of that gap). Those of charged added O, of two holes and of two trapped electrons moved by up to 0.5. At the same structures, 16 r²SCAN levels differed in VASP by 0.04 eV, and 47 formation energies by 0.08 (root mean squares; 3 and 6% of that gap). From each method's conduction edge, 27 two-electron levels of added O, and of N, F or Cl in an O's place, lay on average 0.60 eV higher in r²SCAN than in the RPA with G₀W₀'s edge, and 0.42 higher in HSE06 (20 and 14% of G₀W₀'s gap). DD-PBE0's and HISS's differed from the RPA's by 2 and 4% of it (root mean squares).", "lab_check": "No energy or level of this defect in an amorphous film was compared with a measurement, so those and their trends with composition are unchecked. In crystals, the enthalpies of making Zn₃N₂, GaN and InN from their metals' oxides and N₂, with O₂ given off, were compared with measured ones, at 298 K and with r²SCAN's harmonic modes. HSE06's were 8% too low (0.39 eV for each N; a root mean square), which misses our bar of 0.2 eV, DD-PBE0's 8%, r²SCAN's 6% and HISS's 3%. HSE06's changes between metals were off by 22% of the measured changes, within our bar of 50%. In crystalline ZnO, the (0/−1) level's depth under the conduction edge was compared with a measured optical threshold. HSE06's was 45% too shallow (0.95 eV), which misses our bar of 0.3 eV, r²SCAN's 72%, DD-PBE0's 30% and HISS's 27%, though a threshold can overstate a level's depth. There HSE06 puts most of the neutral form's hole on N, as is observed. The level's change between oxides is unchecked. HSE06's gap of amorphous InGaZnO₄ is 21% under measured ones, and DD-PBE0's and HISS's are 8 to 9% over.", "cell": {"atoms": "In24 Ga24 Zn24 O96", "side_Å": 13.05, "film's_density_g/cm³": 5.75}, "site": "cell 2, site 146 (InGaZn2), an O that was chosen at random, apart from its cell's others", "that_O_in_the_perfect_film": {"its_metals_(and_how_many_O_each_has)": "Ga at 1.84 Å (4 O), Zn at 1.98 Å (4 O), Zn at 2.15 Å (4 O), In at 2.20 Å (5 O)", "Bader_charge_e": -1.29, "electron's_potential_energy_over_the_mean_at_O_eV": -0.36, "atoms_within_3.5_Å_of_it_xyz": "O 0.00 0.00 0.00; Ga -1.14 0.29 1.42; Zn -1.02 -0.81 -1.49; Zn 1.98 -0.84 0.04; In 0.83 1.72 -1.09; O -1.31 1.18 -1.99; O 2.36 0.40 -1.39; O -2.79 0.47 0.47; O -1.28 -1.25 2.34; O 2.44 -0.19 1.73; O 1.31 2.73 0.70; O -1.37 1.82 2.44; Ga -2.71 1.75 -0.89; O 2.04 -2.57 -0.71; O -2.13 -2.36 -1.43"}, "cell's_gap_eV": {"r²SCAN": 1.41, "HSE06": 2.52, "DD-PBE0": 3.5, "HISS": 3.42, "HSE06, relaxed": 2.54}, "calculated_static_permittivity_in_the_correction": 12.3, "charges": [{"charge": "+1", "starting_structures": "33, of which 3 shared their charge with a band, or had no bond to hold it", "it_is": "N bonded to an O", "bonds": ["O–N at 1.530 Å"], "its_anions": [{"atom": "O", "its_metals_(and_how_many_O_each_has)": "Zn at 1.94 Å (3 O), In at 2.35 Å (6 O)", "Bader_charge_e": -0.86}, {"atom": "N", "its_metals_(and_how_many_O_each_has)": "Ga at 1.90 Å (3 O), Zn at 2.06 Å (3 O), In at 2.19 Å (4 O)", "Bader_charge_e": -0.92}], "from_the_chosen_site_Å": 1.03, "film's_change": {"furthest_move": "O by 1.23 Å", "move_over_0.5_Å": "2 O and 1 Zn", "bonds_broken": "1 In–O"}, "atoms_within_3.5_Å_xyz": "O 0.61 -0.13 0.44; N -0.61 0.13 -0.44; Zn 1.61 -0.98 -0.99; Ga -2.00 0.26 0.85; In 0.05 1.77 -1.73; Zn -1.50 -0.92 -1.97; O 1.71 0.51 -2.10; In 1.79 1.80 1.09; O 0.45 2.88 0.04; O -2.11 -1.31 1.74; O -2.05 1.04 -2.58; O 1.51 -2.74 -1.48; O -2.32 1.75 1.92", "its_own_atoms'_wavenumbers_cm⁻¹": [753, 659, 508, 447, 300, 281], "highest_filled_Kohn–Sham_level,_where_it's_over_the_valence_edge_and_lies_at_the_defect,_from_the_conduction_edge_eV": {"HSE06": -2.36, "DD-PBE0": -3.32, "HISS": -3.22, "HSE06, relaxed": -2.29}, "formation_energy_eV": {"r²SCAN": 5.79, "HSE06": 6.0, "DD-PBE0": 6.49, "HISS": 6.8, "HSE06, relaxed": 6.01}, "of_which_the_images'_correction_in_r²SCAN_eV": 0.12, "to_add_for_a_free_energy_eV": {"against": "1 bar of N₂ and 0.2 bar of O₂"}}, {"charge": "0", "starting_structures": "7, of which 1 shared their charge with a band, or had no bond to hold it", "its_anions": [{"atom": "N", "its_metals_(and_how_many_O_each_has)": "Ga at 1.89 Å (3 O), Zn at 1.96 Å (3 O), Zn at 2.18 Å (3 O), In at 2.18 Å (4 O)", "Bader_charge_e": -1.23, "spin": 0.59}], "atoms_with_at_least_0.1_of_the_hole's_spin": [{"atom": "N", "its_metals_(and_how_many_O_each_has)": "Ga at 1.89 Å (3 O), Zn at 1.96 Å (3 O), Zn at 2.18 Å (3 O), In at 2.18 Å (4 O)", "Bader_charge_e": -1.23, "spin": 0.59, "is_the_defect's_own_atom": true}], "from_the_chosen_site_Å": 0.07, "film's_change": {"furthest_move": "O by 0.11 Å"}, "atoms_within_3.5_Å_xyz": "N 0.00 0.00 0.00; Ga -1.15 0.25 1.47; Zn -0.97 -0.91 -1.44; Zn 1.99 -0.89 0.01; In 0.89 1.71 -1.01; O -1.35 1.06 -1.94; O 2.44 0.38 -1.35; O -2.81 0.42 0.54; O 2.39 -0.25 1.71; O -1.32 -1.30 2.40; O 1.35 2.76 0.76; Ga -2.72 1.67 -0.84; O -1.43 1.76 2.53; O 2.07 -2.63 -0.69", "formation_energy_eV": {"r²SCAN": 4.57, "HSE06": 4.73, "DD-PBE0": 4.76, "HISS": 4.87, "HSE06, relaxed": 4.69}}, {"charge": "−1", "starting_structures": "25", "it_is": "a nitride ion", "its_anions": [{"atom": "N", "its_metals_(and_how_many_O_each_has)": "Ga at 1.84 Å (3 O), Zn at 1.92 Å (3 O), Zn at 2.00 Å (3 O), In at 2.13 Å (4 O)", "Bader_charge_e": -1.53}], "from_the_chosen_site_Å": 0.05, "film's_change": {"furthest_move": "O by 0.18 Å"}, "atoms_within_3.5_Å_xyz": "N 0.00 0.00 0.00; Ga -1.16 0.31 1.40; Zn -1.01 -0.82 -1.41; Zn 1.83 -0.80 0.07; In 0.79 1.73 -0.97; O -1.44 1.17 -2.04; O 2.45 0.51 -1.27; O -2.86 0.54 0.52; O -1.43 -1.23 2.36; O 2.47 -0.20 1.75; O 1.32 2.83 0.79; Ga -2.74 1.75 -0.88; O 2.13 -2.54 -0.71; O -1.44 1.82 2.49", "its_own_atoms'_wavenumbers_cm⁻¹": [735, 581, 482], "highest_filled_Kohn–Sham_level,_where_it's_over_the_valence_edge_and_lies_at_the_defect,_from_the_conduction_edge_eV": {"r²SCAN": -0.57, "HSE06": -1.54, "DD-PBE0": -2.48, "HISS": -2.29, "HSE06, relaxed": -1.63}, "formation_energy_eV": {"r²SCAN": 3.93, "HSE06": 3.69, "DD-PBE0": 3.3, "HISS": 3.49, "HSE06, relaxed": 3.64}, "of_which_the_images'_correction_in_r²SCAN_eV": 0.14, "to_add_for_a_free_energy_eV": {"against": "1 bar of N₂ and 0.2 bar of O₂", "100 °C": -0.05}}], "between_the_charges'_forms_in_r²SCAN_Å": {"+1 and 0": 1.1, "+1 and −1": 1.0, "0 and −1": 0.1}, "levels_from_the_conduction_edge_eV": {"(+1/−1)": {"r²SCAN": -0.93, "HSE06": -1.16, "DD-PBE0": -1.6, "HISS": -1.65, "HSE06, relaxed": -1.19}, "(+1/0)": {"r²SCAN": -1.22, "HSE06": -1.27, "DD-PBE0": -1.73, "HISS": -1.93, "HSE06, relaxed": -1.32}, "(0/−1)": {"r²SCAN": -0.64, "HSE06": -1.05, "DD-PBE0": -1.46, "HISS": -1.38, "HSE06, relaxed": -1.05}}, "those_levels_over_the_valence_edge_eV": {"(+1/−1)": {"r²SCAN": 0.48, "HSE06": 1.36, "DD-PBE0": 1.91, "HISS": 1.77, "HSE06, relaxed": 1.36}, "(+1/0)": {"r²SCAN": 0.19, "HSE06": 1.25, "DD-PBE0": 1.77, "HISS": 1.49, "HSE06, relaxed": 1.22}, "(0/−1)": {"r²SCAN": 0.77, "HSE06": 1.48, "DD-PBE0": 2.04, "HISS": 2.04, "HSE06, relaxed": 1.49}}, "correlation_energy_U,_the_second_electron's_level_less_the_first's_eV": {"r²SCAN": 0.58, "HSE06": 0.22, "DD-PBE0": 0.27, "HISS": 0.55, "HSE06, relaxed": 0.27}, "stablest_of_these_charges_at_the_conduction_edge,_before_any_hop": {"r²SCAN": "−1", "HSE06": "−1", "DD-PBE0": "−1", "HISS": "−1", "HSE06, relaxed": "−1"}, "those_methods_agree_on_it": true, "formation_energy_of_this_site's_bare_vacancy,_before_any_settling_elsewhere,_by_charge_eV": {"+2": {"r²SCAN": 4.24, "HSE06": 4.63, "DD-PBE0": 5.58, "HISS": 6.0, "HSE06, relaxed": 4.67}, "0": {"r²SCAN": 4.0, "HSE06": 3.84, "DD-PBE0": 3.91, "HISS": 4.32, "HSE06, relaxed": 3.83}}, "energy_of_filling_it_from_½N₂,_with_electrons_at_the_conduction_edge_eV": {"from charge 0 to −1": {"r²SCAN": -0.07, "HSE06": -0.15, "DD-PBE0": -0.61, "HISS": -0.82, "HSE06, relaxed": -0.2}, "from charge +2 to −1": {"r²SCAN": -0.3, "HSE06": -0.95, "DD-PBE0": -2.28, "HISS": -2.5, "HSE06, relaxed": -1.03}}, "note_on_the_runs": "A run of rough relaxations has up to four, with the time of all and the steps of the longest.", "run_times": ["rough r²SCAN relaxations of a search, in our DFT code, 26 runs (168 atoms): 80 to 1,114 s each on 4 vCPUs (AMD EPYC, Intel Xeon).", "relaxations with a learned potential, and not DFT, 2 runs (168 atoms): 6 to 9 s each on one shared H100.", "r²SCAN relaxation and single point, in our DFT code, 4 runs (168 atoms): 167 to 562 s each on 8 vCPUs (AMD EPYC, Intel Xeon).", "single points in HSE06, DD-PBE0, HISS, with the search for lower states, in our DFT code, 3 runs (168 atoms): 43 to 102 s each on one H100.", "HSE06 relaxation and single point, in our DFT code, 3 runs (168 atoms): 30 to 47 s each on one H100.", "r²SCAN force constants by finite differences, in our DFT code, 3 runs (168 atoms): 221 to 855 s each on 8 vCPUs (AMD EPYC, Intel Xeon).", "the molecule N₂ in each method, with its modes, in our DFT code (2 atoms): 132 s on 8 vCPUs (AMD EPYC).", "the molecule O₂ in each method, in our DFT code (2 atoms): 69 s on one H200.", "rough r²SCAN relaxations of a search, in our DFT code (168 atoms): 31 s on 8 vCPUs (AMD EPYC).", "single points in HSE06, DD-PBE0, HISS, with the search for lower states, in our DFT code (168 atoms): 40 s on one H200.", "HSE06 relaxation and single point, in our DFT code (168 atoms): 22 s on one H200.", "single points in r²SCAN, HSE06, DD-PBE0, HISS, with the search for lower states, in our DFT code (168 atoms): 123 s on one H200.", "single points in HSE06, with the search for lower states, in our DFT code (168 atoms): 35 s on one H200."]}